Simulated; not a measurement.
{"material": "A free film of polar orthorhombic (Pca2₁) Hf0.5Zr0.5O2 with (111) faces, 5 layers of cations thick, at its crystal's own lattice, with 1 × (H2O taken up) on each face of the cell", "series": ["A free film of polar orthorhombic (Pca2₁) Hf0.5Zr0.5O2 with (111) faces, 5 layers of cations thick, at its crystal's own lattice, with both faces ended alike. What changes is the ending.", "A free film of a compound in the phase polar orthorhombic (Pca2₁) with (111) faces, 5 layers of cations thick, at its crystal's own lattice, with 1 × (H2O taken up) on each face of the cell. What changes is the compound.", "A free film of Hf0.5Zr0.5O2 with faces that come from the fluorite cube's {111}, 5 layers of cations thick, at its crystal's own lattice, with 1 × (H2O taken up) on each face of the cell. What changes is the phase and its face.", "A free film of polar orthorhombic (Pca2₁) Hf0.5Zr0.5O2 with (111) faces, 5 layers of cations thick, at its crystal's own lattice, with n × (H2O taken up) on each face of the cell. What changes is the number n.", "A free film of polar orthorhombic (Pca2₁) Hf0.5Zr0.5O2 with (111) faces, 5 layers of cations thick, at its crystal's own lattice, with 1 × (H2O taken up) on each face of the cell. What changes is what cancels the polarisation's bound charge."], "method": "Plane-wave PAW DFT in VASP 6.6.1, with static nuclei and a 600 eV cutoff, on a neutral periodic film of Zr10Hf10O42H4 with 14 Å of vacuum and a dipole correction. It was cut from the crystal's r²SCAN+rVV10 structure (indexed on a cell of 5.248, 5.039 and 5.061 Å at 90.0°, 90.2° and 90.0°), with a face of 7.142 × 7.275 Å at 60.9°. Hf and Zr fill alternate planes, which cross the film. Energies are on a 1×2 k-mesh that is shifted off Γ. Levels are on a 2×2 one with Γ, which can miss a band's edge, and so are HSE06's energies, as differences from r²SCAN+rVV10's. One-shot HSE06 is HSE06's energy and levels on r²SCAN+rVV10's orbitals, without self-consistency. There is no vibrational energy, substrate or electrode. The learned potential PET-MAD, with an electrostatic term of ours, relaxed 906 arrangements of a face on 1 cut of the crystal, with the inside held, and then 48 whole films. It also relaxed 1 start made from the forms that like films take at another thickness or strain, in a smaller cell or in a like compound, or from its own with Hf and Zr exchanged. With steps from PET-MAD, r²SCAN+rVV10 relaxed 3 structures, and this is the lowest that keeps the phase. The others ended +0.07 and +0.13 eV from it. No larger cell was searched, and no other phase unless this film or a like one fell into it. Every atom was free, with no symmetry. The other functionals' values are single points on that structure and on its crystal's. By our own marks, a film keeps its phase if at most a twentieth of its middle layers' bonds break, as few are new, and as vectors they lie within 0.35 Å of the crystal's on average. A bond that moves by over 1.2 Å counts as broken.", "known_errors": ["r²SCAN+rVV10's adsorption energies of water, with no vibrations, against 10 heats measured on oxides' powders: 39% off on average (our mark is 25%), and 10 are too large in size; the changes between them are 59% off (mark 50%), and 26 of 33 go the right way. This missed our marks.", "r²SCAN+rVV10's adsorption energies of water and ammonia, with no vibrations, against 6 from thermal desorption off single faces of TiO2 and MgO: 24% off on average (our mark is 25%), and 5 are too large in size; the changes between them are 40% off (mark 50%), and 6 of 6 go the right way. This met our marks.", "r²SCAN+rVV10's surface energies with water, against 7 measured on powders: 62% off on average (our mark is 25%), and 0 are too large in size; the changes between them are 92% off (mark 50%), and 13 of 17 go the right way. This missed our marks.", "The crystals' ionisation energies in HSE06, one-shot or self-consistent, against 9 from photoemission on oxides and GaN: 7% off on average (our mark is 10%), and 3 are too large in size; the changes between them are 71% off (mark 50%), and 24 of 27 go the right way. This missed our marks.", "A search with twice the effort, from another seed, found a lower form, by over 0.02 J/m², in 3 of 34 films with an ending or moved ions that keep their phase. The largest gain was 0.09 J/m², or 8% of their mean surface energy.", "The records give the forms so found, but a film with no such start may have missed as much.", "With hydrogen on the faces, the levels depend on which of several nearly tied arrangements is lowest. In 33 of our first 94 watered films with several forms, those within 0.1 eV of each other differed by over 0.5 eV in the vacuum's step, and by up to 1.9 eV, or 30% of an ionisation energy.", "In PBEsol, Quantum ESPRESSO's energies for each area differ from VASP's by 1.1% on average, in 82 of our bare films.", "On average over the 306 of our bare Hf0.5Zr0.5O2 films that had both, one-shot HSE06 differs from self-consistent HSE06 by 0.2% in the energy for each area, +0.05 eV (+0.6%) in the ionisation energy and +0.13 eV (+2.4%) in the gap."], "doubts": ["Some of these results are doubtful; see the notes after them."], "thickness_at_the_crystal's_density_nm": 1.47, "r²SCAN+rVV10_phase": "Of the 53 bonds that its middle has as cut, it has broken 0, and it has made 0 new. As vectors they lie 0.12 Å from the crystal's. The coordination there is 6.6. So it keeps its phase.", "energies": {"about": "The film's energy over that of its crystal and the gases, for the area of its two faces, so it's their mean. The cell takes up 2 H2O, as free molecules at 0 K.", "excess_energy_J_per_m2": {"r²SCAN+rVV10": 1.055, "r²SCAN": 0.854, "PBEsol": 0.79, "LDA": 0.88, "one-shot HSE06": 0.782, "spread_as_percent_of_the_main_value": 26}, "the_compound's_usual_phase": "monoclinic (P2₁/c)", "the_film's_energy_over_that_phase's_crystal_and_the_gases_meV_per_cation": {"r²SCAN+rVV10": 337.6, "r²SCAN": 296.6, "PBEsol": 279.1, "LDA": 292.7, "one-shot HSE06": 287.7}, "its_own_crystal's_part_of_that_meV_per_cation": {"r²SCAN+rVV10": 38.7, "r²SCAN": 54.6, "PBEsol": 55.2, "LDA": 43.3, "one-shot HSE06": 66.1}, "coverage": "2.20 × (H2O taken up) per nm²", "energy_of_the_change_from_the_bare_film_eV": {"for": "each (H2O taken up)", "r²SCAN+rVV10": -1.721, "r²SCAN": -1.585, "PBEsol": -1.587, "LDA": -2.011, "one-shot HSE06": -1.453, "methods_agree_on_the_sign": "yes"}}, "r²SCAN+rVV10_stress": {"about": "The film's stress beyond its crystal's, as the mean of its two faces. It's positive where a face would shrink, and x is along the cell's first axis.", "excess_stress_N_per_m": {"xx": 1.17, "yy": 1.23, "xy": 0.31}}, "r²SCAN+rVV10_polarisation": {"the_crystal's_bound_charge_by_formal_charges": "0.87 e on each face of the cell (31 μC/cm²), positive on the bottom", "cations'_mean_shift_against_the_anions_along_x_y_and_the_normal_A": {"in_the_crystal": [0.204, -0.127, -0.16], "in_the_film's_middle": [0.183, -0.106, -0.055]}, "about_that_shift": "The film's is the crystal's, plus the mean change in each middle cation's offset from the centre of the 8 anions that are its nearest in the unstrained crystal. ", "that_shift_in_the_middle_along_the_crystal's_as_percent_of_it": 71}, "levels_eV": {"the_top's_vacuum_over_the_bottom's": {"r²SCAN+rVV10": 1.74, "r²SCAN": 1.74, "PBEsol": 1.6, "LDA": 1.61}, "about_the_edges": "Against the vacuum beside each face. The film's own edges are its last filled and first empty levels, wherever in the film they lie. The crystal's edges are those of the bulk, placed by the mean potential at the middle layers' cations, so they leave out surface states and confinement.", "the_film's_own_edges": {"r²SCAN+rVV10": {"top": {"ionisation_energy": 7.27, "electron_affinity": 4.0}, "bottom": {"ionisation_energy": 5.54, "electron_affinity": 2.27}, "gap": 3.27}, "one-shot HSE06": {"top": {"ionisation_energy": 8.02, "electron_affinity": 3.53}, "bottom": {"ionisation_energy": 6.29, "electron_affinity": 1.79}, "gap": 4.5}}, "the_crystal's_edges": {"r²SCAN+rVV10": {"top": {"ionisation_energy": 8.15, "electron_affinity": 3.6}, "bottom": {"ionisation_energy": 6.41, "electron_affinity": 1.86}, "gap": 4.55}, "one-shot HSE06": {"top": {"ionisation_energy": 8.9, "electron_affinity": 3.12}, "bottom": {"ionisation_energy": 7.16, "electron_affinity": 1.38}, "gap": 5.78}}, "change_in_the_crystal's_ionisation_energy_from_the_bare_film_as_the_faces'_mean": {"r²SCAN+rVV10": -0.03, "one-shot HSE06": -0.03, "methods_agree_on_the_sign": "too close to tell"}}, "r²SCAN+rVV10_structure": {"about": "Coordinations are Hoppe's effective ones, with their weighted bond lengths. An anion's charge is Bader's, with its hydrogens'. A face's anions are those down to 1.2 Å under its outer layer of cations.", "space_group_within_0.05_A": "P1", "its_cut_leaves_two_like_faces": false, "the_crystal": {"coordination": 6.8, "bond_A": 2.139, "bader_charge_e": 2.67, "anions": ["4 O on 3 cations at 2.11 Å, -1.33 e", "4 O on 4 cations at 2.18 Å, -1.35 e"]}, "layers_of_cations_from_the_top": {"coordination": [6.0, 6.5, 6.6, 6.7, 5.9], "bond_A": [2.122, 2.129, 2.129, 2.132, 2.113], "bader_charge_e": [2.66, 2.67, 2.67, 2.67, 2.65]}, "spacings_between_them_A": [2.962, 2.975, 2.973, 2.909], "their_changes_from_the_crystal's_percent": [0.4, 0.9, 0.8, -1.4], "each_face's_anions_and_any_foreign_ones_inside": {"top": ["1 O on 2 cations at 1.99 Å, -1.26 e", "4 O on 3 cations at 2.13 Å, -1.33 e", "2 O on 4 cations at 2.19 Å, -1.33 e", "1 OH on 1 cation at 2.02 Å, -0.64 e", "1 OH on 2 cations at 2.14 Å, -0.68 e"], "bottom": ["1 O on 2 cations at 2.06 Å, -1.31 e", "4 O on 3 cations at 2.12 Å, -1.32 e", "2 O on 4 cations at 2.17 Å, -1.35 e", "1 OH on 1 cation at 2.03 Å, -0.66 e", "1 OH on 2 cations at 2.17 Å, -0.70 e"]}, "cell_A": [[7.142, 0.0, 0.0], [3.541, 6.355, 0.0], [0.0, 0.0, 30.9]], "fractional_positions": {"H": "0.5767 0.3714 0.7727; 0.3114 0.3411 0.7487; 0.2723 0.9165 0.2593; 0.5724 0.8219 0.2273", "O": "0.4432 0.4641 0.7586; 0.2448 0.2706 0.7317; 0.7392 0.9641 0.7210; 0.3023 0.8714 0.7136; 0.8170 0.3202 0.7131; 0.1327 0.6493 0.6932; 0.6698 0.6775 0.6739; 0.5154 0.2730 0.6610; 0.1307 0.1857 0.6598; 0.9306 0.9629 0.6339; 0.4021 0.6445 0.6230; 0.9811 0.5456 0.6201; 0.4762 0.9932 0.6188; 0.8012 0.3398 0.5947; 0.3302 0.3555 0.5758; 0.7845 0.8746 0.5672; 0.1827 0.9513 0.5631; 0.5897 0.6486 0.5372; 0.0595 0.3333 0.5266; 0.6404 0.2327 0.5232; 0.1342 0.6778 0.5230; 0.4576 0.0260 0.4992; 0.9904 0.0387 0.4809; 0.4403 0.5561 0.4693; 0.8434 0.6399 0.4671; 0.2476 0.3337 0.4409; 0.7214 0.0148 0.4315; 0.3022 0.9097 0.4283; 0.7920 0.3648 0.4269; 0.1170 0.7120 0.3948; 0.6498 0.7220 0.3841; 0.1057 0.2347 0.3755; 0.4956 0.3195 0.3708; 0.8964 0.0418 0.3483; 0.3876 0.6890 0.3330; 0.9600 0.5783 0.3328; 0.4477 0.0368 0.3318; 0.7736 0.3873 0.2986; 0.3019 0.3787 0.2849; 0.7783 0.9144 0.2833; 0.1329 0.9995 0.2755; 0.5154 0.7687 0.2491", "Zr": "0.4728 0.5423 0.6972; 0.4726 0.0196 0.6910; 0.1432 0.2138 0.5946; 0.1312 0.7073 0.5934; 0.7971 0.9025 0.5013; 0.7869 0.3958 0.4978; 0.4627 0.5836 0.4022; 0.4514 0.0718 0.4010; 0.0824 0.7741 0.3166; 0.1203 0.2563 0.3095", "Hf": "0.9829 0.9966 0.6969; 0.9896 0.4666 0.6898; 0.6572 0.6780 0.6023; 0.6429 0.1729 0.6012; 0.3207 0.3620 0.5048; 0.3094 0.8486 0.5024; 0.9790 0.0494 0.4117; 0.9675 0.5329 0.4065; 0.6424 0.7219 0.3096; 0.6116 0.2174 0.3093"}}, "notes_on_the_results": {"doubts": ["By formal charges, the crystal's polarisation and any moved ions leave over 11 μC/cm² on each face. So its energy and stress include those of the field and the changed polarisation throughout it, and aren't its faces' own."]}, "run_times": ["a crystal's r²SCAN+rVV10 relaxation in VASP, with steps from PET-MAD, 5 runs (12 to 24 atoms): 246 to 776 s each on 16 vCPUs (AMD EPYC, Intel Xeon).", "a search of the faces with the learned potential PET-MAD, 5 runs (60 to 66 atoms): 336 to 590 s each on 16 vCPUs (AMD EPYC).", "a film's r²SCAN+rVV10 relaxation in VASP, with steps from PET-MAD, 6 runs (60 to 66 atoms): 711 to 983 s each on 16 vCPUs (AMD EPYC, Intel Xeon).", "relaxations with the learned potential PET-MAD, 3 runs (60 to 66 atoms): 44 to 122 s each on 8 vCPUs (AMD EPYC, Intel Xeon).", "a film's single points in VASP, in r²SCAN+rVV10, r²SCAN, PBEsol and the LDA, with Bader's charges by critic2, 2 runs (60 to 66 atoms): 1,193 to 2,092 s each on 16 vCPUs (AMD EPYC, Intel Xeon).", "a film's one-shot HSE06 single point in VASP, after one in r²SCAN+rVV10, 2 runs (60 to 66 atoms): 1,183 to 1,639 s each on 16 vCPUs (AMD EPYC, Intel Xeon).", "a crystal's single points in VASP, in r²SCAN+rVV10, r²SCAN, PBEsol and the LDA, with Bader's charges by critic2 (12 atoms): 248 s on 8 vCPUs (AMD EPYC).", "a crystal's one-shot HSE06 single point in VASP, after one in r²SCAN+rVV10, 3 runs (12 atoms): 174 to 248 s each on 8 vCPUs (AMD EPYC).", "a crystal's single points in VASP, in r²SCAN+rVV10, r²SCAN, PBEsol and the LDA, with Bader's charges by critic2, 2 runs (12 atoms): 169 to 322 s each on 16 vCPUs (AMD EPYC).", "a molecule's r²SCAN+rVV10 relaxation in VASP, and its single points in the other functionals (3 atoms): 457 s on 16 vCPUs (AMD EPYC)."]}